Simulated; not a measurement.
{"formula": "Ba3Nb2O5S2", "space_group": "I4/mmm", "property": "Bader charges", "method": {"name": "r²SCAN, with Bader's analysis of the density", "program": "our DFT code", "known_error": "In our tests on over 100 crystals, our DFT code's and VASP's mean charges of an element differed by 0.01 e in the median, and by about 0.3 e at most, in perchlorates, where our DFT code's match a calculation with all the electrons."}, "notes": ["Sites are numbered by element in the order of the structure's list, and are given only where an element's atoms differ by 0.05 e or more.", "A Bader charge is not an oxidation state: in a salt it's usually smaller, and in an alloy it also counts how the atoms share the space.", "Our own script averages the atoms' charges, and gives any maximum of the density on a bond between two like atoms of a non-metal or metalloid to those atoms.", "Electrons between the atoms, as in an electride, count as an atom's unless the density has a maximum there."], "values": {"mean_charges_e": {"Ba": 1.5, "Nb": 2.37, "O": -1.32, "S": -1.32}, "charges_of_unlike_sites_e": {"Ba1": 1.57, "Ba2": 1.47}, "mean_basin_volumes_Å3": {"Ba": 22.5, "Nb": 10.8, "O": 13.0, "S": 28.1}}, "structure": {"cell": {"a": 4.196, "c": 23.894}, "sites": [["Ba", "2a", 0, 0, 0], ["Ba", "4e", 0, 0, 0.1721], ["Nb", "4e", 0, 0, 0.4162], ["O", "2b", 0, 0, 0.5], ["O", "8g", 0, 0.5, 0.0837], ["S", "4e", 0, 0, 0.3081]], "relaxed_in": "r²SCAN", "starting_structure": "a calculated one from the Alexandria database"}, "ground_state": {"method": "r²SCAN", "program": "our DFT code", "energy_above_hull_meV_per_atom": 71, "magnetic_order": "none"}, "run_times": {"this_property": ["Our DFT code, r²SCAN single point with Bader charges (12 atoms, 576 k-points): 23 s on 4 vCPUs (Intel Xeon)."]}}